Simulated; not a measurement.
{"formula": "RbTlSe2", "space_group": "I4/mcm", "property": "spin–orbit splittings at the band edges", "method": {"name": "r²SCAN with spin–orbit coupling", "program": "dft", "known_error": "In our tests on 11 semiconductors with no atom heavier than tellurium, r²SCAN's split-off energies were typically 5% under the measured ones (in Carrier and Wei, arXiv:cond-mat/0403409), while its gaps are usually too narrow, and its spin splittings have had only one test against measurement (Sakano et al., arXiv:1205.3005)."}, "notes": ["The bands, and so the gap, were made self-consistent with spin–orbit coupling, with no atom moved.", "The crystal has an inversion, which with time reversal keeps every level twofold, so no band's spins are split.", "Coordinates of k are in the reciprocal axes of the conventional cell.", "The remaining notes are on the crystal's structure and ground state.", "The gap in r²SCAN+rVV10 is typically 20 to 30% too narrow, by our tests.", "With spin–orbit coupling a gap in r²SCAN+rVV10 is usually too narrow, so it needn't be nearer the real one than the gap without."], "structure": {"cell": {"a": 8.256, "c": 7.157}, "sites": [["Rb", "4a", 0, 0, 0.25], ["Tl", "4b", 0, 0.5, 0.25], ["Se", "8h", 0.1725, 0.6725, 0]], "relaxed_in": "r²SCAN+rVV10", "starting_structure": "a calculated one, made by putting other elements into a structure from the Materials Project or the Crystallography Open Database and relaxing it with the learned potential PET-OMat"}, "values": {"r²SCAN_gap_without_the_coupling_eV": 1.38, "r²SCAN_gap_with_the_coupling_eV": 1.26, "valence_top_at": "Γ", "conduction_bottom_at": "near k = (0, 0, 0.53)", "valence_spin_splitting_meV": 0, "valence_spin_splitting_coefficient_α_eV_Å": 0, "conduction_spin_splitting_meV": 0, "conduction_spin_splitting_coefficient_α_eV_Å": 0}, "ground_state": {"method": "r²SCAN+rVV10", "program": "dft", "energy_above_hull_meV_per_atom": 0, "magnetic_order": "none"}, "notes_on_the_results": {"notes": ["Without the coupling, neither edge is a threefold level that lies clear of the other bands, so no split-off energy is given."]}, "run_times": {"this_property": ["r²SCAN single point, 2 runs (8 atoms): 7 s (45 k-points) and 12 s (192 k-points) on 4 vCPUs (AMD EPYC).", "r²SCAN single point with band energies, 3 runs (8 atoms, 45 k-points): from 5 s (bands at 18 k-points) to 6 s (bands at 34 k-points) on 4 vCPUs (AMD EPYC), summing to 16 s.", "r²SCAN+SOC single point with band energies (8 atoms, 45 k-points, with a search for the band edges over many further k-points): 11 s on 16 vCPUs (AMD EPYC).", "Together these used 5.3 vCPU-minutes."]}}